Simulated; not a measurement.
{"formula": "Ta2NbRuPt2", "space_group": "Pmma", "property": "relaxed structure and formation energy", "method": {"name": "r²SCAN", "program": "dft", "known_error": "On alloys and other crystals with few anions or none in our tests, it missed measured formation enthalpies by 0.05 eV per atom and volumes by 1.5% on average. Its competing phases and elements may have used any of our builds. Put on one zero, their energies agreed within 0.13 meV per atom in nine of ten, but about one magnetic run in fifty ended in another state."}, "notes": ["A learned potential took the relaxation's first steps, and DFT finished it. No distortion of lower symmetry was looked for, except any that an order of spins or orbitals brings, so the crystal may be unstable against one.", "The values with spin–orbit coupling rest on a further run, with no atom moved and the spins started along c. All the others leave it out.", "The hull is built from a list of measured and predicted phases of these elements, in the same method. Most of those were relaxed by a learned potential and then loosely by DFT, which in a few left the potential's cell as it was.", "In our tests the cohesive energies of 22 transition metals missed by 0.4 eV per atom on average, and a compound carries its elements' errors in proportion.", "The states at the Fermi level are averaged over about 0.1 eV.", "The formation energy is relative to bcc Ta, bcc Nb, hcp Ru and fcc Pt.", "Our list of phases has no other structure of this formula, so none was compared.", "r²SCAN can give a metal moments that are too large, or that the real one lacks, and can choose the wrong order."], "values": {"formation_energy_eV_per_atom": -0.507, "energy_above_hull_meV_per_atom": 109, "cohesive_energy_eV_per_atom": 7.17, "band_gap_eV": 0.0, "states_at_fermi_level_per_eV_per_atom": 0.68, "unenhanced_sommerfeld_coefficient_mJ_per_K2_per_mol_of_atoms": 1.61, "density_g_per_cm3": 16.21, "volume_Å3_per_atom": 16.16, "magnetic_order": "antiferromagnetic", "kind_of_order_is_decided_in_this_method": true, "net_moment_μB_per_formula_unit": 0.0, "formation_energy_with_spin_orbit_eV_per_atom": -0.508, "band_gap_with_spin_orbit_eV": 0.0, "states_at_fermi_level_with_spin_orbit_per_eV_per_atom": 0.69, "dimensions_of_bonding": 3, "is_polar": false, "nearest_neighbours_Å": {"Ta–Ru": 2.67, "Nb–Ru": 2.79, "Ta–Pt": 2.82}, "neighbours": {"Ta": "2 Ru at 2.67 Å, 6 Pt (2 at 2.82, 2 at 2.83 and 2 at 2.88 Å), 3 Ta (2 at 2.84 and 1 at 3.20 Å) and 1 Nb at 2.89 Å [anticuboctahedron]", "Nb": "4 Ru (2 at 2.79 and 2 at 2.90 Å), 4 Pt at 2.83 Å, 2 Nb at 2.84 Å and 2 Ta at 2.89 Å [anticuboctahedron]", "Ru": "4 Ta at 2.67 Å, 4 Nb (2 at 2.79 and 2 at 2.90 Å), 2 Ru at 2.84 Å and 2 Pt at 2.99 Å [anticuboctahedron]", "Pt": "6 Ta (2 at 2.82, 2 at 2.83 and 2 at 2.88 Å), 2 Nb at 2.83 Å, 3 Pt (2 at 2.84 and 1 at 2.85 Å) and 1 Ru at 2.99 Å [anticuboctahedron]"}, "lowest_mixture_of_other_formulas": [{"formula": "TaNb2Pt3", "space_group": "Pmma", "share_of_atoms": 0.5, "formation_energy_eV_per_atom": -0.717, "structure_is_from": "OQMD"}, {"formula": "TaRu", "space_group": "P2/m", "share_of_atoms": 0.333, "formation_energy_eV_per_atom": -0.429, "structure_is_from": "our own calculations"}, {"formula": "TaPt", "space_group": "P4/mmm", "share_of_atoms": 0.167, "formation_energy_eV_per_atom": -0.69, "structure_is_by_analogy": true}], "energy_above_that_mixture_meV_per_atom": 109}, "structure": {"cell": {"a": 13.854, "b": 2.84, "c": 4.927}, "sites": [["Ta", "4i", 0.0928, 0, 0.1932], ["Nb", "2e", 0.25, 0, 0.8065], ["Ru", "2f", 0.25, 0.5, 0.3192], ["Pt", "4j", 0.0785, 0.5, 0.6865]], "relaxed_in": "r²SCAN", "before_relaxation": {"source": "a calculated one from the Open Quantum Materials Database", "space_group": "Pmma", "cell": {"a": 13.898, "b": 2.872, "c": 4.892}, "sites": [["Ta", "4i", 0.0916, 0, 0.1884], ["Nb", "2e", 0.25, 0, 0.799], ["Ru", "2f", 0.25, 0.5, 0.3073], ["Pt", "4j", 0.0788, 0.5, 0.6835]]}}, "run_times": {"relaxation_and_ground_state": ["The learned potential PET-MAD, first guess at the structure, which DFT may not use (12 atoms): 14 s on 4 vCPUs (AMD EPYC).", "r²SCAN single point, 6 runs (12 atoms): from 25 s (168 k-points, light settings) to 77 s (168 k-points, spin-polarised, light settings) on 4 vCPUs (Intel Xeon), summing to 5.2 min.", "r²SCAN single point, 14 runs (spin-polarised): from 22 s (24 atoms, 80 k-points, light settings) to 2.3 min (48 atoms, 48 k-points, light settings) on 16 vCPUs, summing to 10 min.", "r²SCAN relaxation, 2 runs (spin-polarised): 61 s (12 atoms, 200 k-points, 8 steps) and 1.7 min (24 atoms, 240 k-points, 5 steps) on 16 vCPUs (Intel Xeon).", "r²SCAN single point with band energies (24 atoms, 240 k-points, bands at 144 k-points, spin-polarised): 3.4 min on 16 vCPUs (Intel Xeon).", "r²SCAN single point with density of states (24 atoms, 72 k-points, 576-point k-mesh for the density of states, spin-polarised): 36 s on 16 vCPUs (AMD EPYC).", "r²SCAN+SOC single point with density of states (24 atoms, 72 k-points, 576-point k-mesh for the density of states): 6.7 min on 16 vCPUs (Intel Xeon).", "Together these used 6.7 vCPU-hours."]}}